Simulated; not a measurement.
{"formula": "TiCoNiGa", "space_group": "F-43m", "property": "magnetocrystalline anisotropy and orbital moments", "method": {"name": "r²SCAN with spin–orbit coupling, by second variation with a local stand-in for r²SCAN's exchange–correlation kernel in the spins' response", "program": "dft", "known_error": "We haven't tested its orbital moments against measurements."}, "notes": ["Orbital moments are means over a site's atoms, within atomic spheres, in second variation, and positive where parallel to the atom's spin.", "The finest k-mesh has 729 points, with 41 empty bands and a smearing of 0.1 eV.", "The remaining notes are on the crystal's structure and ground state.", "r²SCAN can give a metal moments that are too large, or that the real one lacks, and can choose the wrong order."], "values": {"anisotropy_constant_MJ_per_m3": null, "spin_magnetisation_T": 0.47, "orbital_moments_μB": {"spins along a": {"Ti": 0.009, "Co": 0.039, "Ni": 0.024}}}, "structure": {"cell": {"a": 5.845}, "sites": [["Ti", "4a", 0, 0, 0], ["Co", "4c", 0.25, 0.25, 0.25], ["Ni", "4d", 0.75, 0.75, 0.75], ["Ga", "4b", 0.5, 0.5, 0.5]], "relaxed_in": "r²SCAN", "starting_structure": "a calculated one from the Open Quantum Materials Database"}, "ground_state": {"method": "r²SCAN", "program": "dft", "energy_above_hull_meV_per_atom": 0, "magnetic_order": "ferromagnetic"}, "notes_on_the_results": {"notes": ["Spin–orbit coupling is added to the collinear state by second variation. In r²SCAN the spin moments within atomic spheres are Ti 0.03, Co 1.41, Ni 0.61 μB.", "The crystal and its order are cubic, so to second order in the coupling no direction is favoured. The fourth-order constant that is left isn't calculated. In a metal it is usually some hundredths of a MJ/m³, but can be much more where an atom has a large orbital moment."]}, "run_times": {"this_property": ["r²SCAN single point with force-theorem magnetic anisotropy (4 atoms, 9×9×9 k-mesh, spin-polarised): 27 s on 4 vCPUs (AMD EPYC)."]}}